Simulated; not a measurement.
{"series": "A molecule breaks one of a surface atom's bonds (the etchant: HF; the proton's relay: none; the surface: Si(110), with one H on each top Si atom; the site: 1; the atom's end groups: (OH)₂; the atom's bonds to the solid: 2; the earlier steps: 1 × H₂O; the kind of bond: one to the solid)", "what_changes": "the bond", "about": "These values are gathered from the members' own records, and the series may have further members that aren't given here. A pair of members is compared in the methods that have both. The methods disagree on it if two put it in opposite orders, each by more than any stated margin, and it's otherwise too close to tell if one is within that margin. Signs are counted likewise. A percentage is null where the mean size is within the margin. Agreement between methods doesn't show that they're right.", "quantities": [{"quantity": "the barrier from the lowest earlier minimum on the surface to the saddle, in eV", "methods_and_checks": [{"for": ["to *Si (a back bond)"], "about": "Plane-wave PAW DFT on slabs in VASP 6.6.1, with no zero-point terms. A learned potential proposed the structures, r²SCAN+rVV10 converged them, and any other method is a single point on those. Where 17 saddles from the same search were set against experiments, mostly for small molecules on silicon and metals, r²SCAN+rVV10's energy from the gas was off by 0.38 eV on average (70% of their mean size), and too low in 16. Against seven measured activation energies of eliminations from silanes, halodisilanes and germanes in the gas, r²SCAN+rVV10 with zero-point terms was off by 0.18 eV on average (8%), and missed our mark on the changes between like reactions (0.28 eV off, or about 100% of their mean size). On those molecules ωB97M-V (7%) and CCSD(T) (5%) met our marks. The highest step of one atom's removal didn't predict the measured activation energies of eight whole etches of Si and SiO₂, and missed our mark. Three of those, all by halogens or their atoms, had a stage for which no path to a stable product was found, and the other five were off by 0.8 eV on average (about 80%). These checks, and any counts of repeated searches, are from calculations in our DFT code, another code. The quickest 26 of 28 steps that were searched afresh in both codes had the same sort of outcome, though in one a search found only a part of the path. Their r²SCAN+rVV10 barriers and other energies differed by a mean 0.018 eV (under 2%), and by at most 0.05 eV but for two reaction energies (0.13 and 0.28 eV), whose searches probably found different products. The other 2 weren't compared. RPBE has no dispersion term, so can put a state that dispersion binds, as it does a large adsorbed molecule, far too high. The methods' agreement is therefore also counted without it."}, {"for": ["to *SiH (a chain bond)"], "about": "Plane-wave PAW DFT on slabs in VASP 6.6.1, with no zero-point terms. A learned potential proposed the structures, r²SCAN+rVV10 converged them, and any other method is a single point on those. Where 17 saddles from the same search were set against experiments, mostly for small molecules on silicon and metals, r²SCAN+rVV10's energy from the gas was off by 0.38 eV on average (70% of their mean size), and too low in 16. Against seven measured activation energies of eliminations from silanes, halodisilanes and germanes in the gas, r²SCAN+rVV10 with zero-point terms was off by 0.18 eV on average (8%), and missed our mark on the changes between like reactions (0.28 eV off, or about 100% of their mean size). On those molecules ωB97M-V (7%) and CCSD(T) (5%) met our marks. The highest step of one atom's removal didn't predict the measured activation energies of eight whole etches of Si and SiO₂, and missed our mark. Three of those, all by halogens or their atoms, had a stage for which no path to a stable product was found, and the other five were off by 0.8 eV on average (about 80%). These checks, and any counts of repeated searches, are from calculations in our DFT code, another code. The quickest 26 of 28 steps that were searched afresh in both codes had the same sort of outcome, though in one a search found only a part of the path. Their r²SCAN+rVV10 barriers and other energies differed by a mean 0.018 eV (under 2%), and by at most 0.05 eV but for two reaction energies (0.13 and 0.28 eV), whose searches probably found different products. The other 2 weren't compared. RPBE has no dispersion term, so can put a state that dispersion binds, as it does a large adsorbed molecule, far too high. The methods' agreement is therefore also counted without it. A value “on a cluster” is a hybrid's on the slab, corrected to the named method on a cluster that is cut from it, and so isn't independent of that hybrid's."}], "members": [{"member": "to *Si (a back bond)", "note": "Earlier steps pressed their atoms into a tight place, and the value includes the relief of any strain there. A proton is held on the way by the surface's own O, so the surface helps this path as a base or a relay would. The proton goes by way of an OH on the reacting atom itself. ", "r²SCAN+rVV10": 1.05, "HSE06-D3(BJ)": 1.14, "rev-vdW-DF2": 0.97, "RPBE": 1.13}, {"member": "to *SiH (a chain bond)", "note": "Earlier steps pressed their atoms into a tight place, and the value includes the relief of any strain there.", "r²SCAN+rVV10": 1.6, "CCSD(T) on a cluster": 1.93, "HSE06-D3(BJ)": 1.79, "rev-vdW-DF2": 1.57, "RPBE": 1.72, "ωB97M-V on a cluster": 1.8}], "agreement": {"margin": 0.03, "all methods but RPBE and CCSD(T) on a cluster and ωB97M-V on a cluster": {"on_each_member's_sign": {"agree": 2, "disagree": 0}, "on_each_pair's_order": {"agree": 1, "disagree": 0}}, "all methods": {"on_each_member's_sign": {"agree": 2, "disagree": 0}, "on_each_pair's_order": {"agree": 1, "disagree": 0}}, "HSE06-D3(BJ) against r²SCAN+rVV10": {"on_each_member's_sign": {"agree": 2, "disagree": 0}, "on_each_pair's_order": {"agree": 1, "disagree": 0}, "mean_difference": 0.14, "mean_absolute_difference_as_percent_of_the_mean_size": 10.6, "mean_absolute_difference_in_changes_between_members_as_percent_of_their_mean_size": 18.2}, "rev-vdW-DF2 against r²SCAN+rVV10": {"on_each_member's_sign": {"agree": 2, "disagree": 0}, "on_each_pair's_order": {"agree": 1, "disagree": 0}, "mean_difference": -0.055, "mean_absolute_difference_as_percent_of_the_mean_size": 4.2, "mean_absolute_difference_in_changes_between_members_as_percent_of_their_mean_size": 9.1}, "RPBE against r²SCAN+rVV10": {"on_each_member's_sign": {"agree": 2, "disagree": 0}, "on_each_pair's_order": {"agree": 1, "disagree": 0}, "mean_difference": 0.1, "mean_absolute_difference_as_percent_of_the_mean_size": 7.5, "mean_absolute_difference_in_changes_between_members_as_percent_of_their_mean_size": 7.3}}}, {"quantity": "the largest rise on the whole way from the reactants to the products, any desorption included, in eV", "methods_and_checks": [{"for": ["to *Si (a back bond)"], "about": "Plane-wave PAW DFT on slabs in VASP 6.6.1, with no zero-point terms. A learned potential proposed the structures, r²SCAN+rVV10 converged them, and any other method is a single point on those. Where 17 saddles from the same search were set against experiments, mostly for small molecules on silicon and metals, r²SCAN+rVV10's energy from the gas was off by 0.38 eV on average (70% of their mean size), and too low in 16. Against seven measured activation energies of eliminations from silanes, halodisilanes and germanes in the gas, r²SCAN+rVV10 with zero-point terms was off by 0.18 eV on average (8%), and missed our mark on the changes between like reactions (0.28 eV off, or about 100% of their mean size). On those molecules ωB97M-V (7%) and CCSD(T) (5%) met our marks. The highest step of one atom's removal didn't predict the measured activation energies of eight whole etches of Si and SiO₂, and missed our mark. Three of those, all by halogens or their atoms, had a stage for which no path to a stable product was found, and the other five were off by 0.8 eV on average (about 80%). These checks, and any counts of repeated searches, are from calculations in our DFT code, another code. The quickest 26 of 28 steps that were searched afresh in both codes had the same sort of outcome, though in one a search found only a part of the path. Their r²SCAN+rVV10 barriers and other energies differed by a mean 0.018 eV (under 2%), and by at most 0.05 eV but for two reaction energies (0.13 and 0.28 eV), whose searches probably found different products. The other 2 weren't compared. RPBE has no dispersion term, so can put a state that dispersion binds, as it does a large adsorbed molecule, far too high. The methods' agreement is therefore also counted without it."}, {"for": ["to *SiH (a chain bond)"], "about": "Plane-wave PAW DFT on slabs in VASP 6.6.1, with no zero-point terms. A learned potential proposed the structures, r²SCAN+rVV10 converged them, and any other method is a single point on those. Where 17 saddles from the same search were set against experiments, mostly for small molecules on silicon and metals, r²SCAN+rVV10's energy from the gas was off by 0.38 eV on average (70% of their mean size), and too low in 16. Against seven measured activation energies of eliminations from silanes, halodisilanes and germanes in the gas, r²SCAN+rVV10 with zero-point terms was off by 0.18 eV on average (8%), and missed our mark on the changes between like reactions (0.28 eV off, or about 100% of their mean size). On those molecules ωB97M-V (7%) and CCSD(T) (5%) met our marks. The highest step of one atom's removal didn't predict the measured activation energies of eight whole etches of Si and SiO₂, and missed our mark. Three of those, all by halogens or their atoms, had a stage for which no path to a stable product was found, and the other five were off by 0.8 eV on average (about 80%). These checks, and any counts of repeated searches, are from calculations in our DFT code, another code. The quickest 26 of 28 steps that were searched afresh in both codes had the same sort of outcome, though in one a search found only a part of the path. Their r²SCAN+rVV10 barriers and other energies differed by a mean 0.018 eV (under 2%), and by at most 0.05 eV but for two reaction energies (0.13 and 0.28 eV), whose searches probably found different products. The other 2 weren't compared. RPBE has no dispersion term, so can put a state that dispersion binds, as it does a large adsorbed molecule, far too high. The methods' agreement is therefore also counted without it. A value “on a cluster” is a hybrid's on the slab, corrected to the named method on a cluster that is cut from it, and so isn't independent of that hybrid's."}], "members": [{"member": "to *Si (a back bond)", "note": "Earlier steps pressed their atoms into a tight place, and the value includes the relief of any strain there. A proton is held on the way by the surface's own O, so the surface helps this path as a base or a relay would. The proton goes by way of an OH on the reacting atom itself. ", "r²SCAN+rVV10": 1.05, "HSE06-D3(BJ)": 1.14, "rev-vdW-DF2": 0.97, "RPBE": 1.13}, {"member": "to *SiH (a chain bond)", "note": "Earlier steps pressed their atoms into a tight place, and the value includes the relief of any strain there.", "r²SCAN+rVV10": 1.6, "CCSD(T) on a cluster": 1.93, "HSE06-D3(BJ)": 1.79, "rev-vdW-DF2": 1.57, "RPBE": 1.72, "ωB97M-V on a cluster": 1.8}], "agreement": {"margin": 0.03, "all methods but RPBE and CCSD(T) on a cluster and ωB97M-V on a cluster": {"on_each_member's_sign": {"agree": 2, "disagree": 0}, "on_each_pair's_order": {"agree": 1, "disagree": 0}}, "all methods": {"on_each_member's_sign": {"agree": 2, "disagree": 0}, "on_each_pair's_order": {"agree": 1, "disagree": 0}}, "HSE06-D3(BJ) against r²SCAN+rVV10": {"on_each_member's_sign": {"agree": 2, "disagree": 0}, "on_each_pair's_order": {"agree": 1, "disagree": 0}, "mean_difference": 0.14, "mean_absolute_difference_as_percent_of_the_mean_size": 10.6, "mean_absolute_difference_in_changes_between_members_as_percent_of_their_mean_size": 18.2}, "rev-vdW-DF2 against r²SCAN+rVV10": {"on_each_member's_sign": {"agree": 2, "disagree": 0}, "on_each_pair's_order": {"agree": 1, "disagree": 0}, "mean_difference": -0.055, "mean_absolute_difference_as_percent_of_the_mean_size": 4.2, "mean_absolute_difference_in_changes_between_members_as_percent_of_their_mean_size": 9.1}, "RPBE against r²SCAN+rVV10": {"on_each_member's_sign": {"agree": 2, "disagree": 0}, "on_each_pair's_order": {"agree": 1, "disagree": 0}, "mean_difference": 0.1, "mean_absolute_difference_as_percent_of_the_mean_size": 7.5, "mean_absolute_difference_in_changes_between_members_as_percent_of_their_mean_size": 7.3}}}, {"quantity": "the saddle's energy from the gas, in eV", "methods_and_checks": [{"for": ["to *Si (a back bond)"], "about": "Plane-wave PAW DFT on slabs in VASP 6.6.1, with no zero-point terms. A learned potential proposed the structures, r²SCAN+rVV10 converged them, and any other method is a single point on those. Where 17 saddles from the same search were set against experiments, mostly for small molecules on silicon and metals, r²SCAN+rVV10's energy from the gas was off by 0.38 eV on average (70% of their mean size), and too low in 16. Against seven measured activation energies of eliminations from silanes, halodisilanes and germanes in the gas, r²SCAN+rVV10 with zero-point terms was off by 0.18 eV on average (8%), and missed our mark on the changes between like reactions (0.28 eV off, or about 100% of their mean size). On those molecules ωB97M-V (7%) and CCSD(T) (5%) met our marks. The highest step of one atom's removal didn't predict the measured activation energies of eight whole etches of Si and SiO₂, and missed our mark. Three of those, all by halogens or their atoms, had a stage for which no path to a stable product was found, and the other five were off by 0.8 eV on average (about 80%). These checks, and any counts of repeated searches, are from calculations in our DFT code, another code. The quickest 26 of 28 steps that were searched afresh in both codes had the same sort of outcome, though in one a search found only a part of the path. Their r²SCAN+rVV10 barriers and other energies differed by a mean 0.018 eV (under 2%), and by at most 0.05 eV but for two reaction energies (0.13 and 0.28 eV), whose searches probably found different products. The other 2 weren't compared. RPBE has no dispersion term, so can put a state that dispersion binds, as it does a large adsorbed molecule, far too high. The methods' agreement is therefore also counted without it."}, {"for": ["to *SiH (a chain bond)"], "about": "Plane-wave PAW DFT on slabs in VASP 6.6.1, with no zero-point terms. A learned potential proposed the structures, r²SCAN+rVV10 converged them, and any other method is a single point on those. Where 17 saddles from the same search were set against experiments, mostly for small molecules on silicon and metals, r²SCAN+rVV10's energy from the gas was off by 0.38 eV on average (70% of their mean size), and too low in 16. Against seven measured activation energies of eliminations from silanes, halodisilanes and germanes in the gas, r²SCAN+rVV10 with zero-point terms was off by 0.18 eV on average (8%), and missed our mark on the changes between like reactions (0.28 eV off, or about 100% of their mean size). On those molecules ωB97M-V (7%) and CCSD(T) (5%) met our marks. The highest step of one atom's removal didn't predict the measured activation energies of eight whole etches of Si and SiO₂, and missed our mark. Three of those, all by halogens or their atoms, had a stage for which no path to a stable product was found, and the other five were off by 0.8 eV on average (about 80%). These checks, and any counts of repeated searches, are from calculations in our DFT code, another code. The quickest 26 of 28 steps that were searched afresh in both codes had the same sort of outcome, though in one a search found only a part of the path. Their r²SCAN+rVV10 barriers and other energies differed by a mean 0.018 eV (under 2%), and by at most 0.05 eV but for two reaction energies (0.13 and 0.28 eV), whose searches probably found different products. The other 2 weren't compared. RPBE has no dispersion term, so can put a state that dispersion binds, as it does a large adsorbed molecule, far too high. The methods' agreement is therefore also counted without it. A value “on a cluster” is a hybrid's on the slab, corrected to the named method on a cluster that is cut from it, and so isn't independent of that hybrid's."}], "members": [{"member": "to *Si (a back bond)", "note": "Earlier steps pressed their atoms into a tight place, and the value includes the relief of any strain there. A proton is held on the way by the surface's own O, so the surface helps this path as a base or a relay would. The proton goes by way of an OH on the reacting atom itself. ", "r²SCAN+rVV10": 0.47, "HSE06-D3(BJ)": 0.62, "rev-vdW-DF2": 0.44, "RPBE": 0.84}, {"member": "to *SiH (a chain bond)", "note": "Earlier steps pressed their atoms into a tight place, and the value includes the relief of any strain there.", "r²SCAN+rVV10": 1.03, "CCSD(T) on a cluster": 1.47, "HSE06-D3(BJ)": 1.26, "rev-vdW-DF2": 1.04, "RPBE": 1.43, "ωB97M-V on a cluster": 1.3}], "agreement": {"margin": 0.03, "all methods but RPBE and CCSD(T) on a cluster and ωB97M-V on a cluster": {"on_each_member's_sign": {"agree": 2, "disagree": 0}, "on_each_pair's_order": {"agree": 1, "disagree": 0}}, "all methods": {"on_each_member's_sign": {"agree": 2, "disagree": 0}, "on_each_pair's_order": {"agree": 1, "disagree": 0}}, "HSE06-D3(BJ) against r²SCAN+rVV10": {"on_each_member's_sign": {"agree": 2, "disagree": 0}, "on_each_pair's_order": {"agree": 1, "disagree": 0}, "mean_difference": 0.19, "mean_absolute_difference_as_percent_of_the_mean_size": 25.3, "mean_absolute_difference_in_changes_between_members_as_percent_of_their_mean_size": 14.3}, "rev-vdW-DF2 against r²SCAN+rVV10": {"on_each_member's_sign": {"agree": 2, "disagree": 0}, "on_each_pair's_order": {"agree": 1, "disagree": 0}, "mean_difference": -0.01, "mean_absolute_difference_as_percent_of_the_mean_size": 2.7, "mean_absolute_difference_in_changes_between_members_as_percent_of_their_mean_size": 7.1}, "RPBE against r²SCAN+rVV10": {"on_each_member's_sign": {"agree": 2, "disagree": 0}, "on_each_pair's_order": {"agree": 1, "disagree": 0}, "mean_difference": 0.385, "mean_absolute_difference_as_percent_of_the_mean_size": 51.3, "mean_absolute_difference_in_changes_between_members_as_percent_of_their_mean_size": 5.4}}}, {"quantity": "the adsorption energy, in eV", "methods_and_checks": [{"for": ["to *Si (a back bond)"], "about": "Plane-wave PAW DFT on slabs in VASP 6.6.1, with no zero-point terms. A learned potential proposed the structures, r²SCAN+rVV10 converged them, and any other method is a single point on those. Where 17 saddles from the same search were set against experiments, mostly for small molecules on silicon and metals, r²SCAN+rVV10's energy from the gas was off by 0.38 eV on average (70% of their mean size), and too low in 16. Against seven measured activation energies of eliminations from silanes, halodisilanes and germanes in the gas, r²SCAN+rVV10 with zero-point terms was off by 0.18 eV on average (8%), and missed our mark on the changes between like reactions (0.28 eV off, or about 100% of their mean size). On those molecules ωB97M-V (7%) and CCSD(T) (5%) met our marks. The highest step of one atom's removal didn't predict the measured activation energies of eight whole etches of Si and SiO₂, and missed our mark. Three of those, all by halogens or their atoms, had a stage for which no path to a stable product was found, and the other five were off by 0.8 eV on average (about 80%). These checks, and any counts of repeated searches, are from calculations in our DFT code, another code. The quickest 26 of 28 steps that were searched afresh in both codes had the same sort of outcome, though in one a search found only a part of the path. Their r²SCAN+rVV10 barriers and other energies differed by a mean 0.018 eV (under 2%), and by at most 0.05 eV but for two reaction energies (0.13 and 0.28 eV), whose searches probably found different products. The other 2 weren't compared. RPBE has no dispersion term, so can put a state that dispersion binds, as it does a large adsorbed molecule, far too high. The methods' agreement is therefore also counted without it."}, {"for": ["to *SiH (a chain bond)"], "about": "Plane-wave PAW DFT on slabs in VASP 6.6.1, with no zero-point terms. A learned potential proposed the structures, r²SCAN+rVV10 converged them, and any other method is a single point on those. Where 17 saddles from the same search were set against experiments, mostly for small molecules on silicon and metals, r²SCAN+rVV10's energy from the gas was off by 0.38 eV on average (70% of their mean size), and too low in 16. Against seven measured activation energies of eliminations from silanes, halodisilanes and germanes in the gas, r²SCAN+rVV10 with zero-point terms was off by 0.18 eV on average (8%), and missed our mark on the changes between like reactions (0.28 eV off, or about 100% of their mean size). On those molecules ωB97M-V (7%) and CCSD(T) (5%) met our marks. The highest step of one atom's removal didn't predict the measured activation energies of eight whole etches of Si and SiO₂, and missed our mark. Three of those, all by halogens or their atoms, had a stage for which no path to a stable product was found, and the other five were off by 0.8 eV on average (about 80%). These checks, and any counts of repeated searches, are from calculations in our DFT code, another code. The quickest 26 of 28 steps that were searched afresh in both codes had the same sort of outcome, though in one a search found only a part of the path. Their r²SCAN+rVV10 barriers and other energies differed by a mean 0.018 eV (under 2%), and by at most 0.05 eV but for two reaction energies (0.13 and 0.28 eV), whose searches probably found different products. The other 2 weren't compared. RPBE has no dispersion term, so can put a state that dispersion binds, as it does a large adsorbed molecule, far too high. The methods' agreement is therefore also counted without it. A value “on a cluster” is a hybrid's on the slab, corrected to the named method on a cluster that is cut from it, and so isn't independent of that hybrid's."}], "members": [{"member": "to *Si (a back bond)", "note": "Earlier steps pressed their atoms into a tight place, and the value includes the relief of any strain there.", "r²SCAN+rVV10": -0.57, "HSE06-D3(BJ)": -0.52, "rev-vdW-DF2": -0.54, "RPBE": -0.29}, {"member": "to *SiH (a chain bond)", "note": "Earlier steps pressed their atoms into a tight place, and the value includes the relief of any strain there.", "r²SCAN+rVV10": -0.57, "CCSD(T) on a cluster": -0.46, "HSE06-D3(BJ)": -0.53, "rev-vdW-DF2": -0.54, "RPBE": -0.28, "ωB97M-V on a cluster": -0.49}], "agreement": {"margin": 0.03, "all methods but RPBE and CCSD(T) on a cluster and ωB97M-V on a cluster": {"on_each_member's_sign": {"agree": 2, "disagree": 0}, "on_each_pair's_order": {"agree": 0, "disagree": 0, "too_close_to_tell": 1}}, "all methods": {"on_each_member's_sign": {"agree": 2, "disagree": 0}, "on_each_pair's_order": {"agree": 0, "disagree": 0, "too_close_to_tell": 1}}, "HSE06-D3(BJ) against r²SCAN+rVV10": {"on_each_member's_sign": {"agree": 2, "disagree": 0}, "on_each_pair's_order": {"agree": 0, "disagree": 0, "too_close_to_tell": 1}, "mean_difference": 0.045, "mean_absolute_difference_as_percent_of_the_mean_size": 7.9, "mean_absolute_difference_in_changes_between_members_as_percent_of_their_mean_size": null}, "rev-vdW-DF2 against r²SCAN+rVV10": {"on_each_member's_sign": {"agree": 2, "disagree": 0}, "on_each_pair's_order": {"agree": 0, "disagree": 0, "too_close_to_tell": 1}, "mean_difference": 0.03, "mean_absolute_difference_as_percent_of_the_mean_size": 5.3, "mean_absolute_difference_in_changes_between_members_as_percent_of_their_mean_size": null}, "RPBE against r²SCAN+rVV10": {"on_each_member's_sign": {"agree": 2, "disagree": 0}, "on_each_pair's_order": {"agree": 0, "disagree": 0, "too_close_to_tell": 1}, "mean_difference": 0.285, "mean_absolute_difference_as_percent_of_the_mean_size": 50.0, "mean_absolute_difference_in_changes_between_members_as_percent_of_their_mean_size": null}}}, {"quantity": "the reaction energy, in eV", "methods_and_checks": [{"for": ["to *Si (a back bond)"], "about": "Plane-wave PAW DFT on slabs in VASP 6.6.1, with no zero-point terms. A learned potential proposed the structures, r²SCAN+rVV10 converged them, and any other method is a single point on those. Where 17 saddles from the same search were set against experiments, mostly for small molecules on silicon and metals, r²SCAN+rVV10's energy from the gas was off by 0.38 eV on average (70% of their mean size), and too low in 16. Against seven measured activation energies of eliminations from silanes, halodisilanes and germanes in the gas, r²SCAN+rVV10 with zero-point terms was off by 0.18 eV on average (8%), and missed our mark on the changes between like reactions (0.28 eV off, or about 100% of their mean size). On those molecules ωB97M-V (7%) and CCSD(T) (5%) met our marks. The highest step of one atom's removal didn't predict the measured activation energies of eight whole etches of Si and SiO₂, and missed our mark. Three of those, all by halogens or their atoms, had a stage for which no path to a stable product was found, and the other five were off by 0.8 eV on average (about 80%). These checks, and any counts of repeated searches, are from calculations in our DFT code, another code. The quickest 26 of 28 steps that were searched afresh in both codes had the same sort of outcome, though in one a search found only a part of the path. Their r²SCAN+rVV10 barriers and other energies differed by a mean 0.018 eV (under 2%), and by at most 0.05 eV but for two reaction energies (0.13 and 0.28 eV), whose searches probably found different products. The other 2 weren't compared. RPBE has no dispersion term, so can put a state that dispersion binds, as it does a large adsorbed molecule, far too high. The methods' agreement is therefore also counted without it."}, {"for": ["to *SiH (a chain bond)"], "about": "Plane-wave PAW DFT on slabs in VASP 6.6.1, with no zero-point terms. A learned potential proposed the structures, r²SCAN+rVV10 converged them, and any other method is a single point on those. Where 17 saddles from the same search were set against experiments, mostly for small molecules on silicon and metals, r²SCAN+rVV10's energy from the gas was off by 0.38 eV on average (70% of their mean size), and too low in 16. Against seven measured activation energies of eliminations from silanes, halodisilanes and germanes in the gas, r²SCAN+rVV10 with zero-point terms was off by 0.18 eV on average (8%), and missed our mark on the changes between like reactions (0.28 eV off, or about 100% of their mean size). On those molecules ωB97M-V (7%) and CCSD(T) (5%) met our marks. The highest step of one atom's removal didn't predict the measured activation energies of eight whole etches of Si and SiO₂, and missed our mark. Three of those, all by halogens or their atoms, had a stage for which no path to a stable product was found, and the other five were off by 0.8 eV on average (about 80%). These checks, and any counts of repeated searches, are from calculations in our DFT code, another code. The quickest 26 of 28 steps that were searched afresh in both codes had the same sort of outcome, though in one a search found only a part of the path. Their r²SCAN+rVV10 barriers and other energies differed by a mean 0.018 eV (under 2%), and by at most 0.05 eV but for two reaction energies (0.13 and 0.28 eV), whose searches probably found different products. The other 2 weren't compared. RPBE has no dispersion term, so can put a state that dispersion binds, as it does a large adsorbed molecule, far too high. The methods' agreement is therefore also counted without it. A value “on a cluster” is a hybrid's on the slab, corrected to the named method on a cluster that is cut from it, and so isn't independent of that hybrid's."}], "members": [{"member": "to *Si (a back bond)", "note": "Earlier steps pressed their atoms into a tight place, and the value includes the relief of any strain there.", "r²SCAN+rVV10": -2.06, "HSE06-D3(BJ)": -1.8, "rev-vdW-DF2": -1.88, "RPBE": -1.95}, {"member": "to *SiH (a chain bond)", "note": "Earlier steps pressed their atoms into a tight place, and the value includes the relief of any strain there. It's to the lowest product found. The path's own is -0.65 eV in r²SCAN+rVV10.", "r²SCAN+rVV10": -0.91, "HSE06-D3(BJ)": -0.71, "rev-vdW-DF2": -0.73, "RPBE": -0.17}], "agreement": {"margin": 0.03, "all methods but RPBE": {"on_each_member's_sign": {"agree": 2, "disagree": 0}, "on_each_pair's_order": {"agree": 1, "disagree": 0}}, "all methods": {"on_each_member's_sign": {"agree": 2, "disagree": 0}, "on_each_pair's_order": {"agree": 1, "disagree": 0}}, "HSE06-D3(BJ) against r²SCAN+rVV10": {"on_each_member's_sign": {"agree": 2, "disagree": 0}, "on_each_pair's_order": {"agree": 1, "disagree": 0}, "mean_difference": 0.23, "mean_absolute_difference_as_percent_of_the_mean_size": 15.5, "mean_absolute_difference_in_changes_between_members_as_percent_of_their_mean_size": 5.2}, "rev-vdW-DF2 against r²SCAN+rVV10": {"on_each_member's_sign": {"agree": 2, "disagree": 0}, "on_each_pair's_order": {"agree": 1, "disagree": 0}, "mean_difference": 0.18, "mean_absolute_difference_as_percent_of_the_mean_size": 12.1, "mean_absolute_difference_in_changes_between_members_as_percent_of_their_mean_size": 0.0}, "RPBE against r²SCAN+rVV10": {"on_each_member's_sign": {"agree": 2, "disagree": 0}, "on_each_pair's_order": {"agree": 1, "disagree": 0}, "mean_difference": 0.425, "mean_absolute_difference_as_percent_of_the_mean_size": 28.6, "mean_absolute_difference_in_changes_between_members_as_percent_of_their_mean_size": 54.8}}}]}